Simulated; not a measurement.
{"property": "binding energies and charge levels of a defect pair", "host": "4H-SiC", "formula": "SiC", "space_group": "P6_3mc", "defect": "F on a site of C next to an interstitial O", "symbol": "F_C–O_i", "method": "The defects' values and the gaps are calculated by DFT, and not measured. The main ones are the hybrid HSE06's, with r²SCAN's beside them where those were obtained. The program is the DFT code, a plane-wave PAW code, at 420 eV, with one mean-value k-point in each supercell. In every functional the cell is held at r²SCAN's lattice, and the host's sites and the distances between them are r²SCAN's. At each charge r²SCAN relaxed many starts in the small cell (sites, bonds made or broken, spins and random moves), and the best of those in the main cell. HSE06 then relaxed the best few at the charges that might be stable, with further starts where a carrier might settle on one atom. In the main cell the lowest states' energies add r²SCAN's change from that k-point to a 2×2×2 mesh. Charged cells have Kumagai and Oba's correction (Phys. Rev. B 89, 195205), by our own code, with the static permittivity. Band edges are the perfect crystal's in the same functional, a hybrid's from a coarse mesh plus r²SCAN's change to a fine one, and they aren't shifted to the measured gap. As a check of the size, r²SCAN's lowest structures were relaxed again in the large cell. There is no spin–orbit coupling, dispersion term or vibrational energy. Each run's spin is collinear and fixed. Open shells with no net spin were tried only on dangling bonds in a covalent crystal, or where some moments had turned over by themselves. Holes on separate anions were mostly tried only with parallel spins, so their net spin is undecided.", "known_error": "Against 60 measured levels of pairs, most of them in Si and none a deep one in an oxide, this method's HSE06 missed by 0.09 eV on average and by at most 0.42, so close levels or spins may be in the wrong order, and 14 of the 60 came out metastable or at or beyond a band's edge. Against 18 measured binding energies HSE06 missed by 0.21 eV on average and by at most 0.74, nearly always binding too strongly. Other functionals' values weren't checked against measurements. Levels in wide-gap oxides and nitrides are probably less sure, since they move with the share of exact exchange. The large cell moved about 95% of r²SCAN's levels and bindings by 0.09 eV or less, though it tends to move a layered host's further. Searching 61 defects again, with three times the random moves, found a lower state in HSE06 for 5 of them, by 0.2 to 0.5 eV, and at 7 of 183 stable charges.", "definitions": "The two parts are nearest neighbours of their kinds of site, and an interstitial lies beside its partner or on an atom beside it. A binding energy is the separate parts' energy less the pair's, so it's positive where they attract. At a fixed charge the parts share it in the cheapest way that their counted states allow, which may leave a hole (h⁺) or an electron (e⁻) to the crystal. At a given Fermi level each has its own stable charge, and electrons come and go at that level. A neutral defect is the lowest of its neutral state and its charged ones with their carriers given to the crystal, at the band's edge or self-trapped. Each charge has the lowest sites, shape and spin that were found for it, so a level may join states on unlike sites. Levels are thermodynamic. Stable charges, structures and unlabelled values are HSE06's. A level at or just beyond an edge is of a localised state, and may lie inside the real gap, above all where HSE06's is too narrow. Another functional's values are for the same charges, from its own valence band, and may lie outside its own gap. They're left out where no such state was obtained in it, or its lowest isn't counted. A state isn't counted if a carrier has over 30% of its weight spread on the far half of the atoms, so shallow, hydrogen-like levels are missing, and such a donor or acceptor shows as charged across the gap. Nor is one in which the host breaks down at an extreme charge, by joining its anions with more holes than the parts bring or by further atoms leaving their sites, though most that have a milder charge's shape do count, as do most pairs with v_O at +2. Such states weren't searched in full. A state's energy is its cell's less the perfect cell's, with its electrons exchanged at the valence band's top and no reservoir for its atoms. Its nearest atoms are in Å from its middle. An atom's moment is the spin in its share of the cell, which can be a neighbour's dangling bond's. A small v is a vacancy.", "notes_with_values_in_HSE06_unless_they_name_another_method": [], "band_gap_eV": {"HSE06": 3.14, "r2SCAN": 2.6}, "binding_energies": {"at_fixed_charge": [{"reaction": "F_C(+1) + O_i(0) → F_C–O_i(+1)", "binding_eV": {"HSE06": 5.16, "r2SCAN": 5.3, "r2SCAN_in_the_large_cell": 5.31}}, {"reaction": "F_C(0) + O_i(0) → F_C–O_i(0)", "binding_eV": {"HSE06": 5.18, "r2SCAN": 5.34, "r2SCAN_in_the_large_cell": 5.37}}], "by_fermi_level_in_HSE06": [{"fermi_level": "the valence band's top", "reaction": "F_C(+3) + O_i(+1) + 3 e⁻ → F_C–O_i(+1)", "binding_eV": {"HSE06": 2.56}}, {"fermi_level": "mid-gap", "reaction": "F_C(+1) + O_i(0) → F_C–O_i(+1)", "binding_eV": {"HSE06": 5.16}}, {"fermi_level": "the conduction band's bottom", "reaction": "F_C(-1) + O_i(-2) → F_C–O_i(0) + 3 e⁻", "binding_eV": {"HSE06": 3.77}}], "between_neutral_defects_in_HSE06": {"binding_eV": {"HSE06": 5.18}, "with_their_carriers_in_the_crystal": []}}, "stable_charges_in_HSE06": [1, 0], "charge_transition_levels": [{"transition": "(+1/0)", "above_valence_band_eV": {"HSE06": 2.84, "r2SCAN": 2.37, "r2SCAN_in_the_large_cell": 2.34}, "below_conduction_band_in_HSE06_eV": 0.3}], "levels_at_or_just_beyond_an_edge_in_HSE06": [{"transition": "(0/-1)", "above_valence_band_eV": {"HSE06": 3.15, "r2SCAN": 2.7, "r2SCAN_in_the_large_cell": 2.67}, "below_conduction_band_in_HSE06_eV": -0.01}], "parts_alone": {"F_C": {"stable_charges_in_HSE06": [3, 1, 0, -1], "charge_transition_levels": [{"transition": "(+3/+1)", "above_valence_band_eV": {"HSE06": 1.11, "r2SCAN": 0.71, "r2SCAN_in_the_large_cell": 0.71}, "below_conduction_band_in_HSE06_eV": 2.03}, {"transition": "(+1/0)", "above_valence_band_eV": {"HSE06": 2.86, "r2SCAN": 2.4, "r2SCAN_in_the_large_cell": 2.4}, "below_conduction_band_in_HSE06_eV": 0.28}, {"transition": "(0/-1)", "above_valence_band_eV": {"HSE06": 3.02, "r2SCAN": 2.59, "r2SCAN_in_the_large_cell": 2.54}, "below_conduction_band_in_HSE06_eV": 0.12}], "levels_of_metastable_charges_between": [{"transition": "(+3/+2)", "above_valence_band_eV": {"HSE06": 1.21, "r2SCAN": 0.76, "r2SCAN_in_the_large_cell": 0.75}, "below_conduction_band_in_HSE06_eV": 1.93}, {"transition": "(+2/+1)", "above_valence_band_eV": {"HSE06": 1.01, "r2SCAN": 0.67, "r2SCAN_in_the_large_cell": 0.67}, "below_conduction_band_in_HSE06_eV": 2.13}]}, "O_i": {"stable_charges_in_HSE06": [1, 0, -2], "charge_transition_levels": [{"transition": "(+1/0)", "above_valence_band_eV": {"HSE06": 0.37, "r2SCAN": 0.06, "r2SCAN_in_the_large_cell": 0.1}, "below_conduction_band_in_HSE06_eV": 2.77}, {"transition": "(0/-2)", "above_valence_band_eV": {"HSE06": 2.49, "r2SCAN": 2.01, "r2SCAN_in_the_large_cell": 2.01}, "below_conduction_band_in_HSE06_eV": 0.65}], "levels_of_metastable_charges_between": [{"transition": "(-1/-2)", "above_valence_band_eV": {"HSE06": 1.64, "r2SCAN": 1.19}, "below_conduction_band_in_HSE06_eV": 1.5}]}}, "states": [{"method": "HSE06, with r²SCAN's change to the finer mesh in its energy", "charge": 1, "stable_for_fermi_levels_eV": [0.0, 2.84], "net_spin_μB": 0, "structure": "One O lies 0.88 Å from a 4-fold site of C, with 2 Si at 1.64 Å and 1 F at 2.07 Å. One F lies between the sites, with 2 Si at 1.74 to 1.76 Å and 1 O at 2.07 Å. Those two atoms are 2.07 Å apart.", "energy_eV": {"HSE06": -1123.396}, "of_which_Kumagai_Oba_correction_eV": 0.214, "nearest_atoms": ["O -0.72 0.41 0.62", "F 0.72 -0.41 -0.62", "Si -1.83 -0.78 0.84", "Si -0.24 1.95 0.84", "Si 1.68 -0.97 0.72", "Si -0.03 0.01 -2.15", "C 1.48 0.98 -2.52", "C -0.11 -1.78 -2.52", "C 1.47 -2.67 0.08", "C 3.06 0.06 0.09", "C -1.71 -0.85 2.69", "C -0.12 1.90 2.69", "Si 3.00 0.06 -1.82", "C -1.70 2.79 0.10", "C -3.29 0.08 0.10", "Si 1.44 -2.64 -1.83"], "next_state_found": {"method": "HSE06, with r²SCAN's change to the finer mesh in its energy", "higher_by_eV": {"HSE06": 0.18}, "net_spin_μB": 0, "structure": "One F lies between the sites, with 2 Si at 1.72 to 1.76 Å and 1 O at 2.06 Å. One O lies 0.78 Å from a 4-fold site of C, with 2 Si at 1.65 Å and 1 F at 2.06 Å. Those two atoms are 2.06 Å apart."}}, {"method": "HSE06, with r²SCAN's change to the finer mesh in its energy", "charge": 0, "stable_for_fermi_levels_eV": [2.84, 3.14], "net_spin_μB": 1, "structure": "One O lies 0.82 Å from a 4-fold site of C, with 2 Si at 1.64 Å and 1 F at 2.09 Å. One F lies between the sites, with 2 Si at 1.77 Å and 1 O at 2.09 Å. Those two atoms are 2.09 Å apart. Its largest moments, in μB, are 0.13 on Si and 0.12 on Si.", "energy_eV": {"HSE06": -1120.558}, "of_which_Kumagai_Oba_correction_eV": 0, "nearest_atoms": ["O -0.74 -0.43 -0.60", "F 0.74 0.43 0.60", "Si -1.85 -1.07 0.42", "Si -0.28 -0.16 -2.15", "Si 1.66 -1.08 0.64", "Si -0.10 1.99 0.64", "C 1.43 2.66 -0.13", "C 3.02 -0.09 -0.12", "C 1.42 -1.02 2.47", "C -0.18 1.74 2.47", "Si 2.94 1.70 0.50", "Si -0.15 -0.09 3.01", "C -1.74 -2.83 -0.13"], "next_state_found": {"method": "HSE06, with r²SCAN's change to the finer mesh in its energy", "higher_by_eV": {"HSE06": 0.16}, "net_spin_μB": 1, "structure": "One F lies between the sites, with 2 Si at 1.67 to 1.98 Å and 1 O at 2.07 Å. One O lies 0.78 Å from a 4-fold site of C, with 2 Si at 1.63 to 1.64 Å and 1 F at 2.07 Å. Those two atoms are 2.07 Å apart. Its largest moments, in μB, are 0.30 on Si."}}, {"method": "HSE06, with r²SCAN's change to the finer mesh in its energy", "charge": -1, "stable_for_fermi_levels_eV": null, "net_spin_μB": 0, "structure": "One O lies 0.86 Å from a 4-fold site of C, with 2 Si at 1.62 to 1.63 Å and 1 F at 2.10 Å. One F lies between the sites, with 1 Si at 1.63 Å and 1 O at 2.10 Å. Those two atoms are 2.10 Å apart. Of the host's other atoms, these have drawn together: Si–Si from 3.08 to 2.48 Å and Si–Si from 3.08 to 2.52 Å.", "energy_eV": {"HSE06": -1117.412}, "of_which_Kumagai_Oba_correction_eV": 0.087}, {"method": "HSE06, with r²SCAN's change to the finer mesh in its energy", "charge": -2, "stable_for_fermi_levels_eV": null, "net_spin_μB": 1, "structure": "One F lies between the sites, with 1 Si at 1.65 Å and 1 O at 2.09 Å. One O lies 0.86 Å from a 4-fold site of C, with 2 Si at 1.61 to 1.64 Å and 1 F at 2.09 Å. Those two atoms are 2.09 Å apart. Of the host's other atoms, these have drawn together: Si–Si from 3.08 to 2.49 Å, Si–Si from 3.08 to 2.55 Å and Si–Si from 3.08 to 2.51 Å. Its largest moments, in μB, are 0.20 on Si.", "energy_eV": {"HSE06": -1113.738}, "of_which_Kumagai_Oba_correction_eV": 0.458}], "search": {"charges_tried": [-3, -2, -1, 0, 1, 2, 3, 4, 5], "r2SCAN_relaxations_in_the_small_cell": 546, "r2SCAN_relaxations_in_the_main_cell": 32, "HSE06_relaxations": 13}, "host_crystal": {"lattice": "relaxed in r²SCAN", "primitive_cell_Å": ["3.0775 0.0000 0.0000", "-1.5388 2.6652 0.0000", "0.0000 0.0000 10.0765"], "atoms_Å": ["Si 0.0000 0.0000 10.0762", "Si 0.0000 0.0000 5.0380", "Si 0.0000 1.7768 2.5194", "Si 1.5388 0.8884 7.5577", "C 0.0000 0.0000 1.8885", "C 0.0000 0.0000 6.9268", "C 0.0000 1.7768 4.4143", "C 1.5388 0.8884 9.4526"], "static_permittivity_in_r2SCAN_xx_yy_zz": [9.7, 9.7, 10.4], "supercells": {"small": {"atoms": 96, "nearest_image_Å": 10.7}, "main": {"atoms": 160, "nearest_image_Å": 12.3, "matrix": [[0, 4, 0], [2, -1, -1], [-5, -2, 0]], "k_point": [0.188, 0.145, 0.25]}, "large": {"atoms": 320, "nearest_image_Å": 15.9}}}, "run_times": ["search of many r²SCAN relaxations, four at a time, in the small cell, 15 runs (96 to 97 atoms): 438 to 1,292 s each on 16 vCPUs (AMD EPYC).", "r²SCAN relaxation, in the main cell, 33 runs: 28 to 147 s each on 8 vCPUs (AMD EPYC, Intel Xeon).", "HSE06 band edges, in the primitive cell (8 atoms): 8 s on 32 vCPUs (AMD EPYC).", "r²SCAN band edges, in the primitive cell, 2 runs (8 atoms): 6 to 10 s each on 32 vCPUs (AMD EPYC).", "HSE06 relaxation, in the main cell, 14 runs: 5 to 10 s each on one H100.", "r²SCAN single point, in the main cell on 2×2×2 k-points, 26 runs: 32 to 84 s each on 16 vCPUs (AMD EPYC, Intel Xeon).", "r²SCAN single point, in the main cell, 9 runs: 18 to 48 s each on 8 vCPUs (AMD EPYC).", "r²SCAN relaxation, in the large cell: 31 s on 32 vCPUs (AMD EPYC).", "r²SCAN relaxation, in the large cell, 3 runs: 5 to 6 s each on one H100."]}